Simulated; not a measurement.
{"formula": "MgAl2", "space_group": "P6_3/mmc", "property": "relaxed structure and formation energy", "method": {"name": "r²SCAN", "program": "dft", "known_error": "On alloys and other crystals with few anions or none in our tests, it missed measured formation enthalpies by 0.05 eV per atom and volumes by 1.5% on average. Its competing phases and elements may have used any of our builds. Put on one zero, their energies agreed within 0.13 meV per atom in nine of ten, but about one magnetic run in fifty ended in another state."}, "notes": ["A learned potential took the relaxation's first steps, and DFT finished it. No distortion of lower symmetry was looked for, except any that an order of spins or orbitals brings, so the crystal may be unstable against one.", "The hull is built from a list of measured and predicted phases of these elements, in the same method. Most of those were relaxed by a learned potential and then loosely by DFT, which in a few left the potential's cell as it was.", "The states at the Fermi level are averaged over about 0.1 eV.", "A label such as Al1 counts that element's sites, in the structure's order.", "The formation energy is relative to hcp Mg and fcc Al.", "The relaxed crystal is itself among the listed phases, one from the Materials Project."], "caution": "Some of these results are doubtful; see the notes after them.", "structure": {"cell": {"a": 5.412, "c": 8.681}, "sites": [["Mg", "4f", "1/3", "2/3", 0.0652], ["Al", "2a", 0, 0, 0], ["Al", "6h", 0.8294, 0.6588, 0.25]], "relaxed_in": "r²SCAN", "before_relaxation": {"source": "a calculated one from the Alexandria database", "space_group": "P6_3/mmc", "cell": {"a": 5.446, "c": 8.783}, "sites": [["Mg", "4f", "1/3", "2/3", 0.0649], ["Al", "2a", 0, 0, 0], ["Al", "6h", 0.8294, 0.6588, 0.25]]}}, "values": {"formation_energy_eV_per_atom": -0.012, "energy_above_hull_meV_per_atom": 0, "cohesive_energy_eV_per_atom": 2.98, "band_gap_eV": 0.0, "states_at_fermi_level_per_eV_per_atom": 0.37, "unenhanced_sommerfeld_coefficient_mJ_per_K2_per_mol_of_atoms": 0.87, "density_g_per_cm3": 2.36, "volume_Å3_per_atom": 18.35, "magnetic_order": "none", "dimensions_of_bonding": 3, "is_polar": false, "nearest_neighbours_Å": {"Al–Al": 2.64, "Mg–Al": 3.13}, "neighbours": {"Mg": "12 Al (3 at 3.13, 6 at 3.15 and 3 at 3.18 Å) and 4 Mg (1 at 3.21 and 3 at 3.32 Å)", "Al1": "6 Al at 2.70 Å and 6 Mg at 3.18 Å [icosahedron]", "Al2": "6 Al (2 at 2.64, 2 at 2.70 and 2 at 2.77 Å) and 6 Mg (2 at 3.13 and 4 at 3.15 Å) [icosahedron]"}, "lowest_mixture_of_other_formulas": [{"formula": "Mg3Al2", "space_group": "P4_132", "share_of_atoms": 0.556, "formation_energy_eV_per_atom": -0.018, "structure_is_from": "OQMD"}, {"formula": "Al", "share_of_atoms": 0.444}], "energy_above_that_mixture_meV_per_atom": -2}, "notes_on_the_results": {"notes": ["Another structure of this formula, one built by analogy with a form of CaAl₂, in space group Fd-3m, lies 4 meV per atom above the crystal, which counts as a tie, and has nearly the same volume.", "No lower state came from starting with parallel or opposed spins."]}, "run_times": {"relaxation_and_ground_state": ["The learned potential PET-MAD, first guess at the structure, which DFT may not use (12 atoms): 16 s on 4 vCPUs (AMD EPYC).", "r²SCAN single point, 8 runs (12 atoms): from 6 s (196 k-points, light settings) to 33 s (196 k-points, spin-polarised, light settings) on 4 vCPUs (Intel Xeon), summing to 2.4 min.", "r²SCAN single point, 2 runs (24 atoms, 96 k-points, spin-polarised, light settings): 13 to 16 s each on 16 vCPUs (Intel Xeon).", "r²SCAN relaxation, 2 runs (12 atoms): 9 s (245 k-points, 11 steps) and 15 s (486 k-points, 5 steps) on 16 vCPUs (Intel Xeon).", "r²SCAN single point with band energies (12 atoms, 320 k-points, bands at 95 k-points): 3 s on 16 vCPUs (AMD EPYC).", "Together these used 26 vCPU-minutes."]}}